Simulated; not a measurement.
{"formula": "SrLa4Al5", "space_group": "P4/mmm", "property": "optical response and colour of a metal", "method": {"name": "r²SCAN", "program": "dft", "known_error": "In our tests on 21 metals, its reflectance near 633 nm missed the measured one by 4 percentage points in the median, but by 19 to 28 in copper, TiN and AuAl₂, and in an earlier test by 38 in VN."}, "notes": ["The spectrum is that of independent particles, without local fields or spin–orbit coupling. The free electrons' damping isn't calculated, but taken as 0.1 eV. The transitions between bands are smeared by 0.1 eV, and their lifetimes, which would smooth peaks and dips, are left out.", "A reflectance is a flat surface's at normal incidence, and the colour is that of its mirror reflection in daylight. They and ε are means over polarisations. The film is free-standing and has that mean ε, and the sunlight is AM1.5G. The sphere is far smaller than the wavelength, and a value for a range is a mean over photon energy. The dip is the lowest clear local minimum from 390 to 750 nm, and its place is only rough.", "r²SCAN misplaces the f levels of La, so the transitions from or to them are unreliable.", "The lowest plasmon is taken as the first energy at which ε₁ rises through zero with an ε₂ under 2, or under 5 if that zero is sharp. The strongest peak of energy loss can lie far higher. Over 8 eV ε₁ often grazes zero, so the plasmon can be many eV wide, and another zero could have counted. Its energy hasn't been tested against measurement."], "values": {"unscreened_plasma_energy_of_free_electrons_eV": 3.02, "least_unscreened_plasma_energy_over_polarisations_eV": 2.57, "polarisation_of_plasmon_and_onset": "across c", "lowest_plasmon_eV": 11.83, "interband_onset_eV": null, "reflectance_percent": {"450 nm": 65, "550 nm": 59, "633 nm": 60, "650 nm": 61}, "permittivity_at_633_nm": {"ε1": -4.4, "ε2": 23}, "dip_in_reflectance": {"wavelength_nm": 580, "reflectance_percent": 57}, "interband_ε2": {"0.5 eV": 32, "0.75 eV": 26, "1 eV": 32, "1.25 eV": 43, "1.5 eV": 38, "2 eV": 22, "3 eV": 10, "5 eV": 4.4}, "plasmonic_quality_−ε1/ε2_at_633_nm": 0.19, "colour_CIELAB": {"L*": 82, "a*": 0, "b*": -5, "C*": 5}, "sunlight_absorbed_by_an_opaque_piece_percent": 39, "daylight_through_a_10_nm_film_percent": 18, "width_of_hyperbolic_range_eV": 0.0, "absorption_of_a_small_sphere_in_water_um2_per_um3": {"400 to 700 nm": 14, "700 to 1350 nm": 3.5}, "mean_interband_ε2_from_800_to_2500_nm": 34}, "structure": {"cell": {"a": 3.837, "c": 19.248}, "sites": [["Sr", "1a", 0, 0, 0], ["La", "2g", 0, 0, 0.2036], ["La", "2g", 0, 0, 0.4019], ["Al", "1d", 0.5, 0.5, 0.5], ["Al", "2h", 0.5, 0.5, 0.1081], ["Al", "2h", 0.5, 0.5, 0.3039]], "relaxed_in": "r²SCAN", "starting_structure": "a guess, made by putting other elements into a known structure and scaling its cell"}, "ground_state": {"method": "r²SCAN", "program": "dft", "energy_above_hull_meV_per_atom": 127, "magnetic_order": "none"}, "notes_on_the_results": {"notes": ["The free electrons' plasma energy is 3.02 eV (3.2 across c and 2.6 along c). The plasmon is given for light polarised across c, where the crystal conducts best. That polarisation's ε₁ first rises through zero at 0.51 eV, but with an ε₂ of 26 that is too damped to count as a plasmon. The lowest zero that is sharp, or has little loss, is the plasmon at 11.83 eV.", "Up to 8 eV, the mean ε₂ of the transitions between bands has local peaks of 43 at 1.3 eV and 6.2 at 6.0 eV. For light polarised across c, the ε₂ of the transitions between bands is already over 1 at 0.3 eV, the lowest energy that is looked at, so no onset is given. A clear window, in which it stays under 1 just above the plasmon, is looked for only where the plasmon lies under 5 eV.", "Between 0.5 and 5 eV, a small sphere of it in water absorbs with its most prominent peak at 4.52 eV, where its cross-section for each volume is 114 μm² per μm³ and ε is −2.9 + 4.1i for the polarisation that absorbs most. The sphere's plasmon needs ε₁ near −3.5 and a small ε₂.", "From 0.51 eV to 0.72 eV, ε₁ is negative for one polarisation and positive for another, and that is the widest of several such stretches. But to count as hyperbolic it has to be larger in size than ε₂ in both, and no such range is 0.05 eV wide. Within that stretch it comes nearest at 0.56 eV, where ε is 6.7 + 24i across c and −8.5 + 53i along c."]}, "run_times": {"this_property": ["r²SCAN single point with independent-particle optics (10 atoms, 256 k-points, 128-point k-mesh for the optics, 169 bands, k·p interpolation between the k-points): 2.1 min on 4 vCPUs (AMD EPYC)."]}}